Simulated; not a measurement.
{"formula": "PbTiO3", "space_group": "P4mm", "property": "a dopant's or impurity's charge states, levels and formation energy", "of": {"defect": "Sc on Pb's site"}, "series": ["Guests on Pb's site in PbTiO3 (P4mm)", "Sc on Pb's site in different crystals"], "results": {"r²SCAN": {"method": {"name": "r²SCAN supercell at one k-point, searched from several starting structures in PBEsol, corrected for its size, and set against HSE06's band edges, with the energies of the states that are stable or nearly so from a larger supercell of 115 atoms", "program": "VASP 6.6.1 for the supercells and the alignment of the band edges, and our DFT code for the host's permittivities, gap in HSE06 and competing phases, with our own scripts for the search, the relaxations and the size correction", "known_error": "As it's run here, 16 levels of single donors were 0.12 eV from measured ones on average, or 39% of their mean depth. It gave no value for 4 more, which may be the harder ones. The tests of the method as it's run here weren't blind: the calculation, and our rules for which values count, were refined after results on those cases had been seen, though nothing was fitted to them. With earlier builds and no larger supercell, a blind test missed our pass mark on 20 donors, whose depths were 0.15 eV from measured ones on average (75% of the mean depth). Formation energies were checked only for 8 interstitial 3d metals in Si, and were 0.43 eV (16%) from measured ones on average, and mostly too low.", "formation_energies": "They are VASP's, all lowered by 0.07 eV, which is our DFT code's difference from it on single points at a charge of +1, each with its own elements. That is because VASP's PAW files here are lighter."}, "values": {"host_band_gap_in_HSE06_eV": 3.06, "stable_charges": [1, 0], "further_charges_may_be_stable": true, "transition_levels": [{"charges": "+1/0", "rests_on": "the carrier's orbital in the distorted cell without it, which avoids self-interaction", "above_valence_band_eV": 2.97, "below_conduction_band_eV": 0.09}], "formation_energy_with_fermi_level_at_valence_band_top_eV": {"+1": -0.95, "0": 2.01}, "formation_energy_with_fermi_level_in_mid_gap_eV": 0.57, "growth_for_these_energies": {"favours_the_defect": "most", "chemical_potentials_from_elements_at_0_K_eV": {"Sc": -5.62, "Pb": 0.0}, "in_equilibrium_with": ["elemental Pb", "solid PbTi₃O₇ from the Materials Project", "solid Sc₂O₃ from the Materials Project"]}, "unpaired_electrons": {"+1": 0, "0": 1}}, "bader_charges": {"method": "Bader's partition of r²SCAN's density in our DFT code, on VASP's structures and spins, in units of e. They are usually much smaller than formal charges.", "by_the_cell's_charge": {"+1": {"guest": 2.12, "atom_that_it_replaces": 1.43, "nearest_neighbours": [{"element": "O", "count": 4, "mean_charge": -1.29, "in_the_perfect_crystal": -1.27}]}}}, "second_code": {"method": "Our DFT code repeated the stable states in r²SCAN as single points on VASP's structures and spins, with its own PAW files and its own energies of the elements. It then searched each for a lower electronic state, with the spin free and the atoms held. The structures, the band edges, any change in a larger supercell and any hydrogen-like estimate are taken from the first calculation, so those aren't checked. For a localised carrier only the closed shell at its structure was repeated, since its energy is taken from that.", "levels_above_valence_band": {"(+1/0)": {"VASP_eV": 2.97, "dft_eV": 3.01, "difference_as_percent_of_the_gap": 1.4}}, "formation_energy_from_the_elements_in_mid_gap": {"VASP_eV": -4.97, "dft_eV": -5.04, "difference_as_percent": -1.4}, "search_by_charge": {"+1": "It found no state more than 0.05 eV lower."}}}, "HSE06": {"method": {"name": "HSE06 supercell at one k-point, with the atoms relaxed from where r²SCAN left them after a search in PBEsol, and corrected for its size, with r²SCAN's changes of energy in a larger supercell of 115 atoms", "program": "Our DFT code, after the semilocal runs in VASP 6.6.1, with our own scripts for the search, the relaxations and the size correction", "known_error": "As it's run here, 19 levels of single donors were 0.10 eV from measured ones on average, or 32% of their mean depth. It gave no value for 1 more, which may be the harder ones. The tests of the method as it's run here weren't blind: the calculation, and our rules for which values count, were refined after results on those cases had been seen, though nothing was fitted to them. With an earlier build of VASP, no larger supercell and the atoms held, a blind test missed our pass mark on 20 donors, whose depths were 0.13 eV from measured ones on average (59% of the mean depth)."}, "values": {"host_band_gap_eV": 3.12, "stable_charges": [1, 0], "further_charges_may_be_stable": true, "transition_levels": [{"charges": "+1/0", "above_valence_band_eV": 2.94, "below_conduction_band_eV": 0.17}], "capture_of_a_carrier": {"charge_before": 0, "captures": "hole", "zero_phonon_line_eV": 2.94, "relaxation_energy_eV": 0.96, "mean_phonon_energy_meV": 78, "huang_rhys_factor": 12.4, "classical_barrier_to_nonradiative_capture_eV": 1.02, "emission_peak_if_radiative_eV": 1.98, "emission_width_at_300_K_eV": 0.68}}}, "DD-RSH-CAM": {"method": {"name": "DD-RSH-CAM supercell at one k-point, with the atoms relaxed from where r²SCAN left them after a search in PBEsol, and corrected for its size, with r²SCAN's changes of energy in a larger supercell of 115 atoms", "program": "Our DFT code, after the semilocal runs in VASP 6.6.1, with our own scripts for the search, the relaxations and the size correction", "known_error": "As it's run here, 20 levels of single donors were 0.15 eV from measured ones on average, or 50% of their mean depth, and mostly too deep. The tests of the method as it's run here weren't blind: the calculation, and our rules for which values count, were refined after results on those cases had been seen, though nothing was fitted to them. With an earlier build of VASP, no larger supercell and the atoms held, a blind test missed our pass mark on 17 donors, whose depths were 0.19 eV from measured ones on average (79% of the mean depth)."}, "values": {"host_band_gap_eV": 3.86, "stable_charges": [1, 0], "further_charges_may_be_stable": true, "transition_levels": [{"charges": "+1/0", "above_valence_band_eV": 3.0, "below_conduction_band_eV": 0.86}], "capture_of_a_carrier": {"charge_before": 0, "captures": "hole", "zero_phonon_line_eV": 3.0, "relaxation_energy_eV": 1.1, "mean_phonon_energy_meV": 78, "huang_rhys_factor": 14.1, "classical_barrier_to_nonradiative_capture_eV": 0.81, "emission_peak_if_radiative_eV": 1.89, "emission_width_at_300_K_eV": 0.73}}}}, "agreement": "The functionals r²SCAN, HSE06 and DD-RSH-CAM agree that this defect can turn positive (a donor level), and that it is stable at a charge of +1 and 0. A level counts here however deep it is, and needn't dope the crystal. Further charges may be stable in each. The one level that can be compared is (+1/0): r²SCAN, HSE06 and DD-RSH-CAM put it 97%, 94% and 78% of the way up their gaps, and differ by 19% of the gap. These results aren't independent: the hybrids start from r²SCAN's structures and spins, or from each other's, and try no other charge, and r²SCAN takes HSE06's band edges.", "formation_energy_from_the_elements_in_mid_gap": {"about": "The guest comes from its element at 0 K, and any atom that it replaces returns to its own, so no compound limits their chemical potentials. The Fermi level is in the middle of HSE06's gap, and each method has its own lowest charge there. The elements have r²SCAN's structures and magnetic orders in each method, but for weak moments and moves worth under 0.05 eV, and any change that r²SCAN found in a larger supercell is added in each. Unless it's noted otherwise, the r²SCAN and rev-vdW-DF2 values are VASP's, shifted by our DFT code's difference from it on single points in r²SCAN. The HSE06 value comes from the same code and supercells as its levels, with no dispersion forces. The rev-vdW-DF2 value comes from single points in VASP on r²SCAN's structures and spins, at each charge within 0.5 eV of the lowest in r²SCAN. HSE06's and rev-vdW-DF2's formation energies haven't been checked against measurements. HSE06's value rests on elemental Sc, and a hybrid is poorly suited to a metal with partly filled d bands.", "r²SCAN": {"program": "VASP, shifted towards our DFT code", "charge": 1, "energy_eV": -5.04}, "HSE06": {"program": "our DFT code", "charge": 1, "energy_eV": -5.4, "by_charge_with_fermi_level_at_valence_band_top_eV": {"+1": -6.96, "0": -4.01}}, "rev-vdW-DF2": {"program": "VASP, shifted towards our DFT code", "charge": 1, "energy_eV": -4.74}, "agreement": {"on_the_sign": "they agree", "spread_eV": 0.66, "spread_as_percent_of_the_mean_size": 13}}, "explaining_quantities": {"about": "These are for the first supercell, and the charges that came out stable, except those whose energy is only an estimate. Each functional relaxes from the last one's structure, and stops once it's predicted to gain under 8 meV more (16 in r²SCAN, after its first step), so distances may be a few hundredths of an Å off its own minimum, or still the last one's. One k-point can split bonds that should be equal, by as much as 6% for a soft centre in a narrow gap, and so a splitting of that size doesn't show a real distortion. A guest's move off its site may be false too. Orbitals are Kohn–Sham ones at the supercell's one k-point, which misses the band edges, and count from that functional's own valence-band top with no correction for the cell's charge, so they aren't transition levels. The nearest atoms needn't all be bonded.", "host_band_edges_on_r²SCAN's_structure_with_the_mean_potentials_aligned": {"r²SCAN": {"valence_band_top_eV": 0.0, "conduction_band_bottom_eV": 2.14}, "HSE06": {"valence_band_top_eV": -0.37, "conduction_band_bottom_eV": 2.69}}, "host_static_permittivity_in_r²SCAN_principal_values": [16.8, 52.2, 52.2], "r²SCAN": {"moments_and_shares": "within VASP's atomic spheres", "nearest_atoms_of_the_replaced_atom_Å": {"O": [2.48, 2.49, 2.49, 2.49, 2.8, 2.8, 2.81, 2.81]}, "by_charge": {"+1": {"nearest_atoms_Å": {"O": [2.1, 2.11, 2.12, 2.12, 2.6, 2.7, 2.71, 2.72]}, "guest_off_its_site_Å": 0.5, "largest_move_of_a_host_atom_Å": 0.38, "the_cell's_moment_μB": 0, "highest_filled_orbital": {"eV": -0.62, "percent_on_the_guest": 0}, "lowest_empty_orbital": {"eV": 2.1, "percent_on_the_guest": 0}}, "0": {"nearest_atoms_Å": {"O": [2.1, 2.11, 2.12, 2.13, 2.55, 2.66, 2.71, 2.71]}, "guest_off_its_site_Å": 0.5, "largest_move_of_a_host_atom_Å": 0.43, "percent_of_the_trapped_carrier_on_the_guest": 1}}}, "HSE06": {"moments_and_shares": "Hirshfeld's and Voronoi's, in our DFT code", "nearest_atoms_of_the_replaced_atom_Å": {"O": [2.46, 2.46, 2.46, 2.46, 2.82, 2.82, 2.82, 2.82]}, "by_charge": {"+1": {"nearest_atoms_Å": {"O": [2.07, 2.08, 2.1, 2.1, 2.61, 2.73, 2.74, 2.76]}, "guest_off_its_site_Å": 0.49, "largest_move_of_a_host_atom_Å": 0.39, "the_cell's_moment_μB": 0, "highest_filled_orbital": {"eV": -0.64, "percent_on_the_guest": 0}, "lowest_empty_orbital": {"eV": 3.13, "percent_on_the_guest": 0}}, "0": {"nearest_atoms_Å": {"O": [2.08, 2.08, 2.09, 2.11, 2.57, 2.7, 2.75, 2.75]}, "guest_off_its_site_Å": 0.49, "largest_move_of_a_host_atom_Å": 0.44, "the_cell's_moment_μB": 1, "moment_on_the_guest_μB": 0.01, "highest_filled_orbital": {"eV": 1.92, "percent_on_the_guest": 1}, "lowest_empty_orbital": {"eV": 3.23, "percent_on_the_guest": 0}}}}, "DD-RSH-CAM": {"moments_and_shares": "Hirshfeld's and Voronoi's, in our DFT code", "nearest_atoms_of_the_replaced_atom_Å": {"O": [2.45, 2.45, 2.45, 2.45, 2.83, 2.83, 2.83, 2.83]}, "by_charge": {"+1": {"nearest_atoms_Å": {"O": [2.07, 2.08, 2.09, 2.09, 2.63, 2.74, 2.75, 2.77]}, "guest_off_its_site_Å": 0.48, "largest_move_of_a_host_atom_Å": 0.39, "the_cell's_moment_μB": 0, "highest_filled_orbital": {"eV": -0.63, "percent_on_the_guest": 0}, "lowest_empty_orbital": {"eV": 3.87, "percent_on_the_guest": 0}}, "0": {"nearest_atoms_Å": {"O": [2.07, 2.07, 2.09, 2.11, 2.58, 2.71, 2.76, 2.78]}, "guest_off_its_site_Å": 0.49, "largest_move_of_a_host_atom_Å": 0.44, "the_cell's_moment_μB": 1, "moment_on_the_guest_μB": 0.01, "highest_filled_orbital": {"eV": 1.16, "percent_on_the_guest": 1}, "lowest_empty_orbital": {"eV": 3.95, "percent_on_the_guest": 0}}}}}, "structure": {"host": {"relaxed_in": "r²SCAN", "relaxed_by": "our DFT code", "cell": {"a": 3.842, "c": 4.483}, "sites": [["Pb", "1a", 0, 0, 0], ["Ti", "1b", 0.5, 0.5, 0.4515], ["O", "1b", 0.5, 0.5, 0.8398], ["O", "2c", 0.5, 0, 0.3487]], "starting_structure": "a measured one from the Crystallography Open Database"}, "defect_in_r²SCAN": {"supercell_vectors_Å": [[7.685, -3.842, 4.483], [3.842, 7.685, -4.483], [-3.842, 7.685, 4.483]], "the_16_nearest_atoms_from_the_guest_by_charge_Å": {"+1": [["O", -1.81, 0.02, 1.06], ["O", 0.02, -1.82, 1.07], ["O", 0.01, 1.85, 1.03], ["O", 1.84, 0.01, 1.04], ["O", -1.62, -1.63, -1.2], ["O", -1.67, 1.74, -1.22], ["O", 1.74, -1.7, -1.19], ["O", 1.74, 1.73, -1.18], ["Ti", -1.91, -1.93, 1.57], ["Ti", -1.91, 1.97, 1.56], ["Ti", 1.95, 1.96, 1.52], ["Ti", 1.97, -1.91, 1.57], ["Pb", -3.76, 0.02, -0.53], ["Pb", 0.0, -3.8, -0.49], ["Pb", 3.84, 0.0, -0.52], ["Pb", 0.0, 3.85, -0.51]], "0": [["O", -1.81, 0.04, 1.07], ["O", -0.01, -1.81, 1.07], ["O", 1.85, 0.05, 1.03], ["O", 0.01, 1.86, 1.04], ["O", -1.58, -1.6, -1.21], ["O", -1.64, 1.71, -1.21], ["O", 1.74, -1.7, -1.2], ["O", 1.72, 1.73, -1.19], ["Ti", -1.89, -1.92, 1.57], ["Ti", 1.96, 1.94, 1.51], ["Ti", -1.9, 1.97, 1.56], ["Ti", 1.96, -1.9, 1.63], ["Pb", -3.75, 0.03, -0.53], ["Pb", 0.03, -3.81, -0.44], ["Pb", 0.01, 3.84, -0.51], ["Pb", 3.85, -0.02, -0.47]]}}}, "notes": {"on all the methods": ["Charges from +1 to −1 were calculated, in a supercell of 60 atoms whose images lie 9.7 Å apart. There, at one mean-value k-point, away from Γ, VASP relaxed 14 defect structures with PBEsol, and then, with r²SCAN, the best at each charge that the defect held. A relaxation stops, often at its first step in the second functional, once it is predicted to gain under 4 meV more in the first or 8 meV in the second (16 after its first step), and that gain is counted. One that runs out of steps may have up to 50 meV left. The size correction (after Kumagai and Oba) uses a static permittivity of 17 to 52 by axis. Of the structures in PBEsol, 4 began from random distortions, at a charge of +1. Where PBEsol left other forms near the best there, the lowest few were relaxed in r²SCAN too. That stage found no clearly lower state that is counted. Since the first supercell's size can decide between close structures, one more of them, at a charge of +1, was relaxed in r²SCAN in a larger one too. No clearly lower state came of that.", "Only the nearest neighbours are listed, so longer bonds may be left out.", "Every value leaves out spin–orbit coupling, which in r²SCAN narrows the host's gap by 0.02 eV (1%).", "The host was relaxed with its symmetry kept. On a coarser k-mesh that both codes took, VASP's gap with the supercell's PAW files differs from our DFT code's in HSE06 by −0.065 eV (−2.1%), and in DD-RSH-CAM by −0.062 eV (−1.7%). The conduction-band bottom is set by our DFT code's gap, so depths below it from VASP's cells would change by as much against VASP's own.", "DD-RSH-CAM's share of exact exchange comes from the electronic permittivity in r²SCAN, and wasn't made self-consistent. Fitted to the screening in the random-phase approximation on r²SCAN's bands, its inverse range is 1.40 Å⁻¹.", "The search can still miss a lower structure. In 91 settled defects of a random sample, twelve further random starting structures at each charge that they held lowered the least energy at some Fermi level by over 0.1 eV in 11, in r²SCAN's first supercell. The median of those falls was 0.4 eV (17% of the gap), and the largest 1.9 eV. Counting unstable charges too, 27 of 424 states fell by over 0.1 eV. This record's values include no such further random structures.", "To scale any error here, 0.1 eV is 3.3% of this crystal's gap in HSE06. The tests and other runs of ours that the methods' notes cite mostly used earlier builds of the programs."], "on r²SCAN": ["Aligned by the mean electrostatic potential, HSE06's valence-band top lies 0.37 eV below r²SCAN's, and its conduction-band bottom 0.55 eV above r²SCAN's, whose gap is 2.14 eV with the supercell's settings. Unless it is said below, a deep level stays put while those edges move, so its depth changes by that edge's shift.", "With r²SCAN, VASP also relaxed the states that are stable or nearly so in a larger supercell, of 115 atoms whose images lie 12.2 Å apart, and corrected them likewise. That changed their energies by −0.15 eV at +1 and −0.03 eV at 0 with the electron trapped. The results include those changes, while the structures are the first cell's. Any other charge takes the change of the nearest one that was repeated without a trapped carrier. Counting from the valence-band top, the first cell alone gave (+1/0) at 2.85 eV. A still larger cell might move (+1/0) and the formation energy by up to as much again, either way.", "At the level (+1/0) the electron is localised on a single Ti (one with 6 O neighbours), though it is at the point of spreading. Its energy is taken from the orbital that it fills, in the distorted cell with that orbital empty, since r²SCAN would spread it out, and moves with the conduction-band bottom from r²SCAN to HSE06. It isn't known whether the defect can turn negative, since no starting structure put a second electron into the first one's distortion.", "At a charge of +1, it has 8 O at 2.10 to 2.72 Å, where Pb had 8 O at 2.48 to 2.81 Å, and lies 0.5 Å off the site. At a charge of 0 the defect has the localised electron. 61% of its orbital is on one Ti, with 7% on another Ti nearby. The first Ti's 6 bonds to O, of 1.76 to 2.78 Å, lengthen by between 0.03 and 0.10 Å.", "Where Sc has a partly filled d or f shell, its levels are less sure, since r²SCAN misplaces such a shell. At a charge of −1 the extra electrons spread widely from each of the search's usual starting structures that settled in PBEsol, whose conduction band lies too low. So four distorted starting structures were relaxed again at a k-point where that band lies 0.40 eV higher. None gave a settled structure with those electrons localised in the gap. A DX centre isn't ruled out.", "These further numbers aren't settled. The distortion that traps the electron costs 0.70 eV, so that its light would peak at 2.26 eV.", "O₂ is taken as no richer than at 1000 K and 1 bar, and all else is at 0 K. With the Fermi level less than 0.95 eV above the valence-band top its energy is below zero, so it would form until it had pushed the Fermi level back.", "In such a compound of Pb and Ti, HSE06's gap may be too wide as well as too narrow, and the levels' depths err with it. The edges' error also passes into the formation energies of charged states, and of those with a shallow or localised carrier.", "The chemical potentials rest on energies at 0 K in r²SCAN, by our DFT code, of the elements, the host and any competing phases, each relaxed within its symmetry and searched for lower magnetic states in small cells. Those phases were picked from lists of known and predicted crystals by earlier calculations and learned potentials' estimates, so one may have been missed. Unmeasured cells that seem to be only the host with a little of the guest weren't counted."], "on HSE06": ["Our DFT code then relaxed the perfect cell and two of the defect's structures in HSE06, on the same lattice. The perfect cell's atoms moved by up to 0.04 Å, which gained 0.22 eV, and the defect's structures were given the same moves beforehand. The valence-band top and the gap of 3.12 eV are HSE06's by our DFT code for the crystal's own cell, whose atoms were relaxed likewise, but on a k-mesh and with its symmetry kept. That widened the gap by 0.06 eV.", "At each structure's end our DFT code searched for a lower electronic state, with the net spin free. The atoms were held in that search, so it can miss a state that is lower only once they have moved. For the states that count it found none more than 0.03 eV lower.", "With r²SCAN, VASP also relaxed the states that are stable or nearly so in a larger supercell, of 115 atoms whose images lie 12.2 Å apart, and corrected them likewise. That changed their energies by −0.15 eV at +1 and −0.03 eV at 0. HSE06 wasn't run in that cell, and its energies at those charges are given the same changes. A still larger cell might move a level by up to as much again, either way. Any other charge takes the change of the nearest one that was repeated without a trapped carrier. Where its own electron is spread and not trapped, that state takes the change of the one without it.", "As the Fermi level rises through the gap, the defect's charge goes from +1 to 0. (+1/0) lies 2.94 eV above the valence-band top and 0.17 eV below the conduction-band bottom. No negative state was found to be stable in the gap (but no starting structure put a second electron into the first one's distortion).", "Counting from the valence-band top, the study from r²SCAN's energies, in HSE06's gap of 3.06 eV on r²SCAN's structure, has (+1/0) at 2.97 eV. That study's energy at a charge of 0 isn't plain r²SCAN's, whose self-interaction tends to spread a carrier. The trapped electron's energy is taken from its orbital, as calculated in the same structure without that carrier.", "At a charge of +1, it has 8 O at 2.07 to 2.76 Å, where Pb had 8 O at 2.45 to 2.83 Å, and lies 0.5 Å off the site. At a charge of 0, with one unpaired electron and 78% of the atoms' spin on one Ti, it has 8 O at 2.08 to 2.75 Å, where Pb had 8 O at 2.45 to 2.83 Å, and lies 0.5 Å off the site.", "The defect's own relaxation in HSE06 gained 0.01 eV at +1 and 0.04 eV at 0.", "At a charge of 0 the defect can capture a hole from the valence-band top, which frees 2.94 eV. The atoms then move, by 1.9 amu^½ Å in mass-weighted distance, and give 0.96 eV to phonons, so the emission peaks at 1.98 eV. Of that relaxation, 0.27 eV is the correction for the cell's size, mostly for the ions' polarisation beyond it. The motion and its forces are only those within the cell. By the forces that set off that motion, the phonons' mean energy is 78 meV, and so the Huang–Rhys factor is 12. That makes the band 0.64 eV wide at half its height in the cold, and 0.68 eV at 300 K. The two states' parabolas cross 1.0 eV up, which is the classical barrier to capture without light. Any error in HSE06's gap passes into these energies. Stiff modes rule the phonons' mean energy, so the Huang–Rhys factor is a lower bound. This hybrid's light, as it's calculated here, wasn't checked against measurement.", "Where Sc has a partly filled d or f shell, its levels are less sure, since its starting structures and spins come from semilocal functionals, and a hybrid too can misplace such a shell. At a charge of −1 the extra electrons spread widely from each of the search's usual starting structures that settled in PBEsol, whose conduction band lies too low. So four distorted starting structures were relaxed again at a k-point where that band lies 0.40 eV higher. None gave a settled structure with those electrons localised in the gap. A DX centre isn't ruled out.", "In such a compound of Pb and Ti, HSE06's gap may be too wide as well as too narrow, and the levels' depths err with it."], "on DD-RSH-CAM": ["Our DFT code then relaxed the perfect cell and two of the defect's structures in DD-RSH-CAM, on the same lattice. The perfect cell's atoms moved by up to 0.05 Å, which gained 0.43 eV, and the defect's structures were given the same moves beforehand. The valence-band top and the gap of 3.86 eV are DD-RSH-CAM's by our DFT code for the crystal's own cell, whose atoms were relaxed likewise, but on a k-mesh and with its symmetry kept. That widened the gap by 0.10 eV. DD-RSH-CAM's share of exact exchange falls from 100% at short range to 17% at long range, which is the inverse of the crystal's electronic permittivity, and is half way between at 0.3 Å. Where a band edge is made of d levels whose shell isn't full, DD-RSH-CAM's gap can be far too wide: by 1 to 3 eV in the monoxides from MnO to NiO (Liu et al., 2020, J. Phys.: Condens. Matter 32, 015502). In our tests it is 0.7 eV too wide in TiO₂, whose shell is empty, and in LiCoO₂, whose cobalt has no moment, it is 6.5 eV where HSE06 gives 4.2.", "At each structure's end our DFT code searched for a lower electronic state, with the net spin free. The atoms were held in that search, so it can miss a state that is lower only once they have moved. For the states that count it found none more than 0.03 eV lower.", "With r²SCAN, VASP also relaxed the states that are stable or nearly so in a larger supercell, of 115 atoms whose images lie 12.2 Å apart, and corrected them likewise. That changed their energies by −0.15 eV at +1 and −0.03 eV at 0. DD-RSH-CAM wasn't run in that cell, and its energies at those charges are given the same changes. A still larger cell might move a level by up to as much again, either way. Any other charge takes the change of the nearest one that was repeated without a trapped carrier. Where its own electron is spread and not trapped, that state takes the change of the one without it.", "As the Fermi level rises through the gap, the defect's charge goes from +1 to 0. (+1/0) lies 3.00 eV above the valence-band top and 0.86 eV below the conduction-band bottom. No negative state was found to be stable in the gap (but no starting structure put a second electron into the first one's distortion).", "Counting from the valence-band top, the study from r²SCAN's energies, in HSE06's gap of 3.1 eV, has (+1/0) at 2.97 eV. That puts (+1/0) 0.09 eV below HSE06's conduction-band bottom. That study's energy at a charge of 0 isn't plain r²SCAN's, whose self-interaction tends to spread a carrier. The trapped electron's energy is taken from its orbital, as calculated in the same structure without that carrier.", "At a charge of +1, it has 8 O at 2.07 to 2.77 Å, where Pb had 8 O at 2.44 to 2.84 Å, and lies 0.5 Å off the site. At a charge of 0, with one unpaired electron and 83% of the atoms' spin on one Ti, it has 8 O at 2.07 to 2.78 Å, where Pb had 8 O at 2.44 to 2.84 Å, and lies 0.5 Å off the site.", "The defect's own relaxation in DD-RSH-CAM gained 0.01 eV at +1 and 0.12 eV at 0.", "At a charge of 0 the defect can capture a hole from the valence-band top, which frees 3.00 eV. The atoms then move, by 2.1 amu^½ Å in mass-weighted distance, and give 1.10 eV to phonons, so the emission peaks at 1.89 eV. Of that relaxation, 0.28 eV is the correction for the cell's size, mostly for the ions' polarisation beyond it. The motion and its forces are only those within the cell. By the forces that set off that motion, the phonons' mean energy is 78 meV, and so the Huang–Rhys factor is 14. That makes the band 0.69 eV wide at half its height in the cold, and 0.73 eV at 300 K. The two states' parabolas cross 0.81 eV up, which is the classical barrier to capture without light. Any error in DD-RSH-CAM's gap passes into these energies. Stiff modes rule the phonons' mean energy, so the Huang–Rhys factor is a lower bound. This hybrid's light, as it's calculated here, wasn't checked against measurement.", "Where Sc has a partly filled d or f shell, its levels are less sure, since its starting structures and spins come from semilocal functionals, and a hybrid too can misplace such a shell. At a charge of −1 the extra electrons spread widely from each of the search's usual starting structures that settled in PBEsol, whose conduction band lies too low. So four distorted starting structures were relaxed again at a k-point where that band lies 0.40 eV higher. None gave a settled structure with those electrons localised in the gap. A DX centre isn't ruled out."]}, "run_times": ["HSE06 single point, with a search for lower states, in our DFT code, 2 runs (60 atoms): 149 to 396 s each on 8 vCPUs (AMD EPYC).", "HSE06 relaxation, with a search for lower states, in our DFT code, 3 runs (60 atoms): 192 to 1,095 s each on 8 vCPUs (AMD EPYC, Intel Xeon).", "HSE06 band edges of the host in our DFT code (5 atoms): 8 s on 16 vCPUs (AMD EPYC).", "HSE06 relaxation of the host's own cell in our DFT code (5 atoms): 46 s on 8 vCPUs (Intel Xeon).", "HSE06 band edges of the host in our DFT code (5 atoms): 23 s on 8 vCPUs (Intel Xeon).", "DD-RSH-CAM single point, with a search for lower states, in our DFT code, 2 runs (60 atoms): 160 to 433 s each on 8 vCPUs (AMD EPYC, Intel Xeon).", "DD-RSH-CAM relaxation, with a search for lower states, in our DFT code, 3 runs (60 atoms): 430 to 3,078 s each on 8 vCPUs (AMD EPYC, Intel Xeon).", "DD-RSH-CAM band edges of the host in our DFT code (5 atoms): 13 s on 16 vCPUs (AMD EPYC).", "DD-RSH-CAM relaxation of the host's own cell in our DFT code (5 atoms): 74 s on 8 vCPUs (Intel Xeon).", "DD-RSH-CAM band edges of the host in our DFT code (5 atoms): 29 s on 8 vCPUs (AMD EPYC).", "HSE06 single point of a reference in our DFT code, 2 runs (1 to 2 atoms): 18 to 34 s each on 8 vCPUs (AMD EPYC).", "r²SCAN single point, with a search for lower states, in our DFT code, 3 runs (60 atoms): 57 to 80 s each on 8 vCPUs (Intel Xeon).", "r²SCAN single point of a reference in our DFT code, 2 runs (1 to 2 atoms): 4 to 11 s each on 8 vCPUs (AMD EPYC)."]}